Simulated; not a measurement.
{"formula": "TaVGe", "space_group": "P4/nmm", "property": "relaxed structure and formation energy", "method": {"name": "r²SCAN", "program": "dft", "known_error": "On magnetic metals in our tests, it missed measured formation enthalpies by 0.08 eV per atom and volumes by 2% on average. Its competing phases and elements may have used any of our builds. Put on one zero, their energies agreed within 0.13 meV per atom in nine of ten, but about one magnetic run in fifty ended in another state."}, "notes": ["A learned potential took the relaxation's first steps, and DFT finished it. No distortion of lower symmetry was looked for, except any that an order of spins or orbitals brings, so the crystal may be unstable against one.", "The values with spin–orbit coupling rest on a further run, with no atom moved and the spins started along c. All the others leave it out.", "The hull is built from a list of measured and predicted phases of these elements, in the same method. Most of those were relaxed by a learned potential and then loosely by DFT, which in a few left the potential's cell as it was.", "In our tests the cohesive energies of 22 transition metals missed by 0.4 eV per atom on average, and a compound carries its elements' errors in proportion.", "The states at the Fermi level are averaged over about 0.1 eV.", "The formation energy is relative to bcc Ta, bcc V and diamond Ge."], "caution": "Some of these results are doubtful; see the notes after them.", "values": {"formation_energy_eV_per_atom": -0.43, "energy_above_hull_meV_per_atom": 43, "cohesive_energy_eV_per_atom": 5.93, "band_gap_eV": 0.0, "states_at_fermi_level_per_eV_per_atom": 0.46, "unenhanced_sommerfeld_coefficient_mJ_per_K2_per_mol_of_atoms": 1.08, "density_g_per_cm3": 11.12, "volume_Å3_per_atom": 15.16, "magnetic_order": "antiferromagnetic", "kind_of_order_is_decided_in_this_method": false, "net_moment_μB_per_formula_unit": 0.0, "formation_energy_with_spin_orbit_eV_per_atom": -0.432, "band_gap_with_spin_orbit_eV": 0.0, "states_at_fermi_level_with_spin_orbit_per_eV_per_atom": 0.44, "dimensions_of_bonding": 3, "is_polar": false, "nearest_neighbours_Å": {"V–V": 2.54, "V–Ge": 2.56, "Ta–Ge": 2.64}, "neighbours": {"Ta": "5 Ge (4 at 2.64 and 1 at 2.68 Å), 4 V at 3.13 Å and 8 Ta (4 at 3.19 and 4 at 3.59 Å)", "V": "4 V at 2.54 Å, 4 Ge at 2.56 Å and 4 Ta at 3.13 Å", "Ge": "4 V at 2.56 Å and 5 Ta (4 at 2.64 and 1 at 2.68 Å)"}, "shortest_distances_of_other_pairs_Å": {"Ge–Ge": 3.59}, "lowest_mixture_of_other_formulas": [{"formula": "Ta5Ge3", "space_group": "I4/mcm", "share_of_atoms": 0.333, "formation_energy_eV_per_atom": -0.418, "structure_is_from": "our own calculations"}, {"formula": "V3Ge", "space_group": "Pm-3n", "share_of_atoms": 0.333, "formation_energy_eV_per_atom": -0.384, "structure_is_from": "the Materials Project"}, {"formula": "Ta3V2Ge3", "space_group": "P6_3/mcm", "share_of_atoms": 0.333, "formation_energy_eV_per_atom": -0.433, "structure_is_by_analogy": true}], "energy_above_that_mixture_meV_per_atom": -18}, "structure": {"origin_choice": 2, "cell": {"a": 3.587, "c": 7.069}, "sites": [["Ta", "2c", 0.25, 0.25, 0.3632], ["V", "2a", 0.75, 0.25, 0], ["Ge", "2c", 0.25, 0.25, 0.7425]], "relaxed_in": "r²SCAN", "before_relaxation": {"source": "a calculated one from the Open Quantum Materials Database", "space_group": "P4/nmm", "origin_choice": 2, "cell": {"a": 3.599, "c": 7.108}, "sites": [["Ta", "2c", 0.25, 0.25, 0.3629], ["V", "2a", 0.75, 0.25, 0], ["Ge", "2c", 0.25, 0.25, 0.7427]]}}, "notes_on_the_results": {"notes": ["In a separate calculation of its elastic constants at 0 K, a strain lowered the structure's energy, so it came out mechanically unstable. These values are for it undistorted.", "The crystal lies 43 meV per atom above another structure of this formula, one built by analogy with a form of TaFeGe, in space group Pnma. That structure has a formation energy of −0.473 eV per atom and 15.1 Å³ per atom, and is listed with 12 atoms in its primitive cell. On its own mesh of k-points, that structure's gap is zero in r²SCAN.", "The magnetic order is undecided, since the lowest states are too close to rank with confidence. Only some starts reach its moments, and DFT often gives such a metal moments that the real one lacks, so this one's may not be real."]}, "run_times": {"relaxation_and_ground_state": ["The learned potential PET-OMat, first guess at the structure, which DFT may not use (6 atoms): 8 s on 4 vCPUs (AMD EPYC).", "r²SCAN single point, 16 runs: from 6 s (6 atoms, 384 k-points, spin-polarised, light settings) to 39 s (6 atoms, 968 k-points, spin-polarised) on 4 vCPUs, summing to 4.3 min.", "r²SCAN single point, 2 runs (12 atoms, spin-polarised, light settings): 11 s (192 k-points) and 16 s (250 k-points) on 16 vCPUs (AMD EPYC).", "r²SCAN relaxation, 2 runs (6 atoms, 432 k-points): 12 s (2 steps) and 14 s (5 steps) on 4 vCPUs (AMD EPYC).", "r²SCAN single point with band energies (6 atoms, 968 k-points, bands at 234 k-points, spin-polarised): 21 s on 16 vCPUs (AMD EPYC).", "r²SCAN single point with density of states (6 atoms, 216 k-points, 1,728-point k-mesh for the density of states, spin-polarised): 31 s on 4 vCPUs (AMD EPYC).", "r²SCAN+SOC single point with density of states (6 atoms, 216 k-points, 1,728-point k-mesh for the density of states): 31 s on 16 vCPUs (AMD EPYC).", "Together these used 42 vCPU-minutes."]}}